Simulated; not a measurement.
{"formula": "BiSI", "space_group": "P2_1/m", "property": "effective masses", "method": {"name": "r²SCAN+rVV10 without spin–orbit coupling or phonons, as the bare bands' conductivity masses, averaged over each edge's carriers at 300 K", "program": "The DFT code and BoltzTraP2 26.3.1", "known_error": "Without spin–orbit coupling, masses in compounds of Tl, Pb, Bi, Po or At can be far off, and in our tests on two lead chalcogenides were about four times the measured ones or more."}, "notes": ["The layers lie in the ab plane.", "A carrier's mass is the harmonic mean over directions.", "The distance to the next band is the least at one k-point, among the states within 0.1 eV of the edge.", "Spin–orbit coupling on its heavy atoms can change the masses markedly.", "Coordinates of k are in the reciprocal axes of the conventional cell.", "The remaining notes are on the crystal's structure and ground state.", "Without spin–orbit coupling, the gap in r²SCAN+rVV10 of a compound of Pb, Bi or Po can be far wider than the real one, as it is in PbTe and Bi₂Te₃.", "With spin–orbit coupling a gap in r²SCAN+rVV10 is usually too narrow, so it needn't be nearer the real one than the gap without."], "structure": {"cell": {"a": 7.41, "b": 4.157, "c": 6.785, "beta": 93.94}, "sites": [["Bi", "2e", 0.2188, 0.25, 0.0166], ["S", "2e", 0.9185, 0.25, 0.7777], ["I", "2e", 0.6149, 0.25, 0.2859]], "relaxed_in": "r²SCAN+rVV10", "starting_structure": "a calculated one from the Open Quantum Materials Database"}, "values": {"electron_mass_mₑ": 0.33, "electron_masses_by_direction_mₑ": {"along b": 0.21, "at 13° from a": 0.28, "at 13° from the normal to the ab plane": 1.4}, "electron_mass_within_layers_mₑ": 0.24, "electron_density_of_states_mass_mₑ": 0.41, "effective_density_of_conduction_states_at_300_K_per_cm3": 6.7e+18, "conduction_bottom_at": "zone-boundary point k = (0, 0, 0.5)", "distance_to_the_next_conduction_band_eV": 0.75, "hole_mass_mₑ": 1.4, "hole_masses_by_direction_mₑ": {"at 3° from [101]": 0.83, "along b": 1.9, "at 8° from [10−1]": 2.8}, "hole_mass_within_layers_mₑ": 1.5, "hole_density_of_states_mass_mₑ": 2.6, "effective_density_of_valence_states_at_300_K_per_cm3": 1.1e+20, "valence_top_at": "near k = (0.5, 0.14, 0)", "distance_to_the_next_valence_band_eV": 0.12}, "ground_state": {"method": "r²SCAN+rVV10", "program": "dft", "energy_above_hull_meV_per_atom": 33, "magnetic_order": "none"}, "notes_on_the_results": {"notes": ["The remaining notes are on the crystal's structure and ground state.", "The crystal lies 33 meV per atom above another structure of this formula, a measured one (COD 1535800) in space group Pnma."]}, "run_times": {"this_property": ["r²SCAN+rVV10 single point with band energies, 3 runs (6 atoms, 48 k-points): from 10 s (bands at 1 k-point) to 22 s (bands at 78 k-points) on 4 vCPUs (Intel Xeon), summing to 44 s.", "r²SCAN+rVV10 single point with band energies, 4 runs (6 atoms, 48 k-points): from 8 s (bands at 279 k-points) to 11 s (bands at 263 k-points) on 16 vCPUs (Intel Xeon), summing to 38 s.", "BoltzTraP2, band interpolation and Boltzmann transport (6 atoms, 4 bands, 585 irreducible k-points): 31 s on 4 vCPUs (AMD EPYC).", "Together these used 15 vCPU-minutes."]}}